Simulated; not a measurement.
{"formula": "Cu3Hf3S8", "space_group": "R-3m", "property": "orbital make-up of the electronic states", "method": {"name": "r²SCAN, with Löwdin's projections of the states", "program": "our DFT code", "known_error": "In our tests on 61 crystals, our DFT code and VASP agreed within 0.05 eV on a centre and 1 point on a share nine times in ten, but another choice of orbitals often changes a share by 10 to 60% of itself, and typically moves a centre by 0.1 eV, or by 0.3 for an early metal's d and 0.7 for a metal's p."}, "notes": ["Our DFT code projects the states on free atoms' orbitals, made orthogonal by Löwdin's method, and our own script averages over energy, so counts and shares are approximate.", "A shell's centre is the mean energy of the middle 80% of its filled states, over all its element's atoms, and its marks are the means around their 10% and 90% points. Its count includes its share of the bonds, so a formally empty shell has one too.", "Energies are from the Fermi level, and states are counted down to −12 eV, or −17 for Hf 5d and S 3p. A shell may have gaps between its marks, so its centre is a mean and needn't be a level. Weight in a distant band can pull a mark far out, and the centre too.", "Densities of states are of both spins, and are converged to about 5%, except beside narrow peaks and in dips. Those at the Fermi level are averaged over about 0.1 eV, so beside a steep edge they take in its tail.", "The rest of the states lies in shells that aren't named, such as most elements' outer s, or in no orbital, as between the atoms. Most metals' empty p shells aren't projected on, so their neighbours' counts and shares take in part of that weight.", "These states are calculated without spin–orbit coupling, which would split Hf 5d.", "The remaining notes are on the crystal's structure and ground state.", "r²SCAN can give a metal moments that are too large, or that the real one lacks, and can choose the wrong order."], "structure": {"cell": {"a": 7.304, "c": 17.658}, "sites": [["Cu", "3a", 0, 0, 0], ["Cu", "6c", 0, 0, 0.3824], ["Hf", "9d", 0.5, 0, 0.5], ["S", "6c", 0, 0, 0.2492], ["S", "18h", 0.1601, 0.8399, 0.084]], "relaxed_in": "r²SCAN", "starting_structure": "a calculated one from the Alexandria database"}, "values": {"filled_shells": {"Cu 3d": {"electrons_per_atom": 9.6, "centre_eV": -2.11, "lower_mark_eV": -3.9, "upper_mark_eV": -0.9}, "Hf 5d": {"electrons_per_atom": 2.6, "centre_eV": null, "lower_mark_eV": null, "upper_mark_eV": -1.3}, "S 3p": {"electrons_per_atom": 4.7, "centre_eV": -3.59, "lower_mark_eV": -5.5, "upper_mark_eV": -1.2}}, "states_at_the_fermi_level_per_eV_per_atom": 0.26, "mean_states_per_eV_per_atom_in_ranges_from_the_fermi_level": {"−1.5 to 0 eV": 0.73, "−0.3 to 0 eV": 0.36, "0 to 0.3 eV": 0.24, "0 to 1.5 eV": 0.19}, "shares_at_the_fermi_level_percent": {"S 3p": 50, "Cu 3d": 40, "Hf 5d": 7, "the rest": 3}, "states_at_the_fermi_level_per_eV_per_atom_of_its_element": {"Cu 3d": 0.48, "Hf 5d": 0.085, "S 3p": 0.23}}, "ground_state": {"method": "r²SCAN", "program": "our DFT code", "energy_above_hull_meV_per_atom": 23, "magnetic_order": "antiferromagnetic"}, "notes_on_the_results": {"notes": ["Part of Hf 5d lies far down, among the s bands, which pull its lower mark down to −12.4 eV, and can pull its centre too, which comes out at −4.59 eV, so neither is given as a value.", "Within 1.5 eV of the Fermi level the density of states, per eV and atom and averaged over about 0.1 eV, is highest (1.39) at −1.25 eV. It stays above half of that from −2.68 to −0.78 eV, which reaches beyond those 1.5 eV. Within 1.5 eV of the Fermi level it is lowest (0.025) at +0.45 eV."]}, "run_times": {"this_property": ["Our DFT code, r²SCAN single point with density of states (28 atoms, 6×6×6 k-mesh, 11×11×11 k-mesh for the density of states, spin-polarised): 4.2 min on 16 vCPUs (AMD EPYC)."]}}